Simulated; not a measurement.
{"formula": "Sb2TeSe2", "space_group": "R-3m", "property": "Mössbauer parameters", "of": {"nucleus": "121Sb"}, "method": {"name": "r²SCAN+rVV10", "program": "dft", "known_error": "In our tests its isomer shifts missed 16 measured ones by 0.5 mm/s on average, and its quadrupole couplings missed 83 measured ones of various elements, three of them Sb's, by 10% in the median."}, "notes": ["The parameters are for atoms at rest. The coupling is eQVzz, for a tabulated quadrupole moment Q of −543 mb (Stone, IAEA, INDC(NDS)-0833, 2021).", "The isomer shift is against InSb, from the density at the nucleus by a straight line that is fitted to measured shifts. In our tests that line put InSb itself at +0.47 mm/s, and not at zero. How well it ranks similar crystals hasn't been tested.", "Spin–orbit coupling is left out, which can move the gradients at and beside Sb and Te. In our tests it moved some heavy elements' by next to nothing, and Bi's in Bi₂Se₃ by over half.", "The remaining notes are on the crystal's structure and ground state.", "The ground state's two gaps alone don't show whether spin–orbit coupling has inverted the bands.", "Without spin–orbit coupling, a narrow gap in r²SCAN+rVV10 of a compound of Sb, Te, Hg or Tl can be too wide as well as too narrow.", "With spin–orbit coupling a gap in r²SCAN+rVV10 is usually too narrow, unless the bands are inverted, so it needn't be nearer the real one than the gap without."], "caution": "The crystal's structure or ground state is in some doubt; see the notes after the results.", "structure": {"cell": {"a": 4.117, "c": 29.586}, "sites": [["Sb", "6c", 0, 0, 0.403], ["Te", "3a", 0, 0, 0], ["Se", "6c", 0, 0, 0.2131]], "relaxed_in": "r²SCAN+rVV10", "starting_structure": "a calculated one from the Materials Project"}, "values": {"sites": {"Sb": {"isomer_shift_mm_per_s": -6.76, "quadrupole_coupling_mm_per_s": 0.0, "Vzz_1e21_V_per_m2": -0.008, "asymmetry": 0, "Vzz_axis": "along c"}}}, "ground_state": {"method": "r²SCAN+rVV10", "program": "dft", "energy_above_hull_meV_per_atom": 47, "magnetic_order": "none"}, "notes_on_the_results": {"notes": ["By Löwdin's projections, Sb's valence shell holds 1.93 s and 2.58 p electrons, of which the p orbital along the axis of Vzz holds 0.86 electrons, and the two across it 0.86 each on average. These counts move charge from anions to cations, so they compare only between sites with like neighbours, and to about 0.03 electron. So small an imbalance says little about the gradient. In a few test crystals an s electron was worth about −19 mm/s of shift, and a p electron +1.", "The remaining notes are on the crystal's structure and ground state.", "Another structure of this formula, one from the Materials Project in space group R3m, lies 38 meV per atom below the crystal."]}, "run_times": {"this_property": ["r²SCAN+rVV10 single point with electric field gradients (5 atoms, 338 k-points): 8 s on 4 vCPUs (AMD EPYC).", "r²SCAN+rVV10 single point (5 atoms, 338 k-points): 9 s on 4 vCPUs (AMD EPYC).", "Together these used 68 vCPU-seconds."]}}